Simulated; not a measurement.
{"material": "amorphous SiO₂", "defect": "N in place of O", "method": "These results are calculated by density functional theory, in the hybrid HSE06 unless a key names another functional. The film is modelled by 6 periodic cells, with no surface, which were chosen from 12 for a low energy, a wide gap and few dangling bonds. First the learned potential PET-MAD-S 1.6 quenched them from the melt at about 80 K/ps, with springs to keep hot anions from pairing. r²SCAN then aged each by keeping whichever of over 100 local disturbances lowered it, and r²SCAN+rVV10 relaxed it to zero stress. Plain r²SCAN then relaxed its atoms once more. Each site is a random O atom of a cell. The film only relaxes about the defect, and isn't melted or annealed with it, so an impurity that was there during growth may be bonded otherwise. Our plane-wave PAW DFT code relaxed each charge at fixed volume and spin, first in r²SCAN (500 eV) from distorted starts and from the neighbouring charges' structures, and then in HSE06 (450 eV) from the best of those, at the k-point (¼, ¼, ¼), with Γ too for the band edges. Spin–orbit coupling and zero-point motion are left out. Charged cells have Kumagai and Oba's correction, and vertical levels that of Gake et al., both in our own code, with the film's dielectric constants from perturbation theory in r²SCAN, at Γ in one to three of its cells.", "known_error": "In our tests, mostly on vacancies, H and main-group guests in oxides and nitrides, a site's thermodynamic level in HSE06 moved by 0.05 eV in VASP at the same structures (root mean square), by 0.2 in a cell four times as large, and by 0.2 with 60% more starts, which moved a mean of six sites by 0.1. Most hardly moved, and a few by 1 eV or more. Those starts moved HSE06's vertical levels by 0.4 eV, and formation energies in both HSE06 and r²SCAN by 0.2, apart from two sites in Si₃N₄. Where we compared them, HSE06's gaps of such cells lay from about 1.5 eV under measured ones (SiO₂ and AlN) to about 1 over (Nb₂O₅), so whether a level near an edge is in a real film's gap isn't settled.", "check_against_measurements": "In HSE06, eleven vertical levels in amorphous oxides were 0.9 eV from measured absorption, photoemission and detrapping energies (root mean square), which misses our bar of 0.6, though an absorption also has the attraction that these leave out. The error in a change was 1.2 eV, against 2.1 for predicting none. HSE06's thermodynamic levels in two silicate glasses failed against redox potentials in melts: under 80% of pairs were in order, and changes were worse than predicting none. A melt compensates each charge and these cells don't, and the errors follow the defect's charge, by about 1 eV for each unit.", "warnings": ["Some of these results are doubtful; see the notes after them."], "definitions": "A level is the Fermi level at which two relaxed charges are equal in energy, whatever barrier lies between them. A vertical level keeps the atoms of its first charge, and has no attraction between electron and hole. Each method's edges are its own highest filled and lowest empty levels of the same cell with nothing added. They can be tail states, and they and the film's own traps can lie on the miscoordinated atoms that a fast quench leaves. U is the level at which a charge gains an electron less that at which it loses one. It is given only at sites where every carrier is on or beside the defect, so its mean needn't be the difference of the mean levels. A carrier counts as spread if under about half of it lies in a sphere of 15 atoms' volume. So small a cell can't hold a shallow, hydrogen-like state. A state with no unpaired electron is spin-restricted. Each method has its own state of each charge, which is the lowest that it found, except that one with a spread carrier has to be 0.7 eV lower to count, and one with a carrier trapped elsewhere 0.5 eV. Charges that weren't tried can be lower, as the film itself can trap further carriers. A bond is any contact within 0.45 Å of the covalent radii's sum that no third atom bridges at over 80°. Formation energies have the Fermi level at the method's own valence edge, and exchange atoms with N₂ molecules and O₂ molecules. They leave out what the glass itself gained, where undoing the defect shows a gain. An atom's spin or share is that in its Voronoi cell.", "charges_tried": ["+1", "0", "−1"], "site": "5 of 6", "place_angstrom": [9.83, 7.63, 7.18], "bonds_of_the_O_that_was_there_in_r2scan": "Si at 1.60, Si at 1.63 Å", "the_host_cells_atoms_by_number_of_bonds_in_r2scan": {"O": {"2": 72}, "Si": {"4": 36}}, "structure_before_relaxing_made_from_the_r2scan_host": {"lattice_angstrom": [[11.877, -0.06, -0.297], [-0.068, 11.385, -0.465], [-0.317, -0.476, 11.243]], "positions_angstrom": {"O1": [5.76, 6.25, 10.24], "O2": [6.48, -0.36, 7.38], "O3": [9.84, 4.15, 0.96], "O4": [4.8, 6.81, 7.69], "O5": [5.25, 3.54, -0.12], "O6": [11.4, 9.49, 7.95], "O7": [1.22, 1.02, 10.57], "O8": [0.94, 4.47, 8.99], "O9": [3.06, 2.71, 9.34], "O10": [4.76, 6.53, 3.7], "O11": [6.75, 5.13, 1.15], "O12": [8.39, 1.08, 6.36], "O13": [3.46, 5.29, 9.33], "O14": [11.2, 0.19, 5.59], "O15": [4.84, 10.05, 8.8], "O16": [8.43, 9.53, -0.23], "O17": [0.31, 7.93, 6.27], "O18": [10.52, 5.15, 7.31], "O19": [1.69, 4.62, 3.09], "O20": [1.73, 10.85, 5.32], "O21": [11.64, 9.66, 3.37], "O22": [7.74, 4.56, 10.16], "O23": [7.79, 10.16, 4.8], "O24": [3.38, 1.71, 6.04], "O25": [1.14, 8.69, 1.66], "O26": [3.09, -0.08, 7.99], "O27": [7.16, 10.96, 9.42], "O28": [11.54, 10.78, 1.01], "O29": [11.13, 3.67, 3.34], "O30": [5.88, 9.14, 3.41], "O31": [1.48, 3.14, 5.09], "O32": [8.21, 7.13, 0.59], "O33": [2.55, 6.49, 1.58], "O34": [5.38, 1.32, 9.15], "O35": [4.0, 4.14, 4.92], "O36": [0.9, 0.68, 3.74], "O37": [10.39, 8.42, 1.27], "O38": [9.08, 2.22, 2.79], "O39": [0.43, 2.06, 1.6], "O40": [10.5, 5.2, 9.89], "O41": [5.85, 4.47, 8.34], "O42": [8.43, 3.48, 5.41], "O43": [0.14, 6.98, 8.76], "O44": [8.76, 6.06, 5.4], "O45": [2.18, 11.55, 1.0], "O46": [9.72, 10.61, 9.69], "O47": [0.37, 5.49, 5.24], "O48": [2.37, 10.06, 9.78], "O49": [11.27, 2.87, 10.47], "O50": [2.61, 6.65, 6.09], "O51": [4.87, 4.12, 2.52], "O52": [2.78, 4.05, 7.15], "O53": [8.74, 4.79, 3.16], "O54": [2.08, 3.88, 0.6], "O55": [8.58, 0.67, 0.89], "O56": [3.46, 8.61, 2.96], "O57": [8.94, 10.24, 7.17], "O58": [8.21, 9.15, 2.38], "O59": [2.93, 8.65, 7.65], "O60": [7.23, 0.16, 3.11], "O61": [4.5, 8.36, 5.51], "O62": [6.49, 4.88, 4.53], "O63": [12.04, 5.45, 0.88], "O64": [10.86, 0.6, 8.24], "O65": [10.53, 2.55, 6.63], "O66": [8.22, 3.13, 7.99], "O67": [8.02, 5.79, 7.86], "O68": [1.38, 7.4, 3.87], "O69": [1.12, 1.52, 7.31], "O70": [4.06, 1.26, -0.15], "O71": [6.72, 2.42, 1.75], "Si72": [2.38, 0.64, 6.76], "Si73": [1.17, 6.89, 5.38], "Si74": [8.08, 4.83, 4.62], "Si75": [5.0, 4.93, 3.92], "Si76": [8.91, 2.57, 6.63], "Si77": [0.38, 11.02, 4.43], "Si78": [1.68, 5.13, 1.58], "Si79": [2.34, -0.01, 11.17], "Si80": [4.96, 5.73, 8.9], "Si81": [11.41, 1.22, 6.86], "Si82": [0.97, 2.71, 0.21], "Si83": [2.16, 7.78, 2.51], "Si84": [0.64, 4.23, 4.26], "Si85": [2.52, 4.12, 8.73], "Si86": [3.27, 9.99, 8.44], "Si87": [7.87, 1.35, 2.16], "Si88": [11.62, 9.34, 1.76], "Si89": [11.41, 7.98, 7.39], "Si90": [5.91, 3.77, 1.33], "Si91": [10.19, 10.55, 8.15], "Si92": [8.62, 11.03, -0.79], "Si93": [7.47, 4.44, 8.57], "Si94": [5.99, -0.18, 8.91], "Si95": [4.7, 8.15, 3.91], "Si96": [9.28, 6.15, 6.92], "Si97": [3.75, 7.59, 6.74], "Si98": [-0.37, 5.43, 8.9], "Si99": [9.73, 3.69, 2.53], "Si100": [0.83, 0.6, 2.14], "Si101": [4.27, 1.99, 10.14], "Si102": [7.25, 6.03, -0.09], "Si103": [7.87, 10.96, 6.2], "Si104": [8.8, 8.56, 1.0], "Si105": [10.65, 4.21, 11.17], "Si106": [7.23, 10.04, 3.3], "Si107": [2.95, 3.27, 5.77], "N108": [9.83, 7.63, 7.18]}}, "gap_in_hse06_ev": 7.45, "gap_in_r2scan_ev": 6.3, "levels": [{"charges": "+1/0", "above_valence_edge_in_hse06_ev": 1.15, "below_conduction_edge_in_hse06_ev": 6.3, "above_valence_edge_in_r2scan_ev": 0.36}, {"charges": "0/−1", "above_valence_edge_in_hse06_ev": 3.84, "below_conduction_edge_in_hse06_ev": 3.61, "above_valence_edge_in_r2scan_ev": 3.01}], "vertical_levels": [{"from_charge": "+1", "to_charge": "0", "above_valence_edge_in_hse06_ev": 2.76, "below_conduction_edge_in_hse06_ev": 4.69}, {"from_charge": "0", "to_charge": "+1", "above_valence_edge_in_hse06_ev": -0.23, "below_conduction_edge_in_hse06_ev": 7.68, "notes_on_hse06": ["Here it lies within the valence band."]}, {"from_charge": "0", "to_charge": "−1", "above_valence_edge_in_hse06_ev": 5.23, "below_conduction_edge_in_hse06_ev": 2.22}, {"from_charge": "−1", "to_charge": "0", "above_valence_edge_in_hse06_ev": 2.51, "below_conduction_edge_in_hse06_ev": 4.93}], "u_by_charge_in_hse06_ev": {"0": 2.7}, "states_in_hse06": [{"charge": "+1", "unpaired_electrons": 2, "carriers": "on or beside the defect", "lowest_of_the_charges_tried_at_fermi_levels": "below 1.15 eV", "formation_energy_in_hse06_ev": 4.36, "formation_energy_in_r2scan_ev": 5.04, "correction_included_in_hse06_ev": 0.44, "bonds_of_the_added_N": "Si at 1.77, Si at 1.80 Å", "atoms_with_most_spin": [{"atom": "N108", "spin": 1.68}, {"atom": "O18", "spin": 0.11, "from_the_added_atom_angstrom": 2.5, "bonds": "Si at 1.62, Si at 1.66 Å"}], "unpaired_electrons_tried_in_either_method": [0, 2], "starts": {"HSE06": 1, "r²SCAN": 12}, "largest_force_ev_per_angstrom": 0.018, "relaxed_positions_of_atoms_that_moved_over_0.15_angstrom": {"Si89": [11.61, 8.07, 7.46], "Si96": [9.19, 6.03, 6.89]}}, {"charge": "0", "unpaired_electrons": 1, "carriers": "on or beside the defect", "lowest_of_the_charges_tried_at_fermi_levels": "above 1.15 eV and below 3.84 eV", "formation_energy_in_hse06_ev": 5.51, "formation_energy_in_r2scan_ev": 5.4, "bonds_of_the_added_N": "Si at 1.69, Si at 1.71 Å", "atoms_with_most_spin": [{"atom": "N108", "spin": 0.86}], "unpaired_electrons_tried_in_either_method": [1], "starts": {"HSE06": 1, "r²SCAN": 11}, "largest_force_ev_per_angstrom": 0.025, "relaxed_positions_of_atoms_that_moved_over_0.15_angstrom": {"O67": [7.93, 5.65, 7.76], "N108": [9.74, 7.66, 7.46]}}, {"charge": "−1", "unpaired_electrons": 0, "lowest_of_the_charges_tried_at_fermi_levels": "above 3.84 eV", "formation_energy_in_hse06_ev": 9.35, "formation_energy_in_r2scan_ev": 8.41, "correction_included_in_hse06_ev": 0.43, "bonds_of_the_added_N": "Si at 1.61, Si at 1.63 Å", "unpaired_electrons_tried_in_either_method": [0], "starts": {"HSE06": 1, "r²SCAN": 6}, "largest_force_ev_per_angstrom": 0.028, "relaxed_positions_of_atoms_that_moved_over_0.15_angstrom": {"O67": [7.9, 5.68, 7.73], "N108": [9.71, 7.73, 7.39]}}], "notes_on_the_results": {"warnings": ["HSE06 often shares a hole between two O in silica, as at five of our six sites of Al there, where spin resonance finds it on one."]}}